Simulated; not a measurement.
{"formula": "Mg2CuAl3", "space_group": "P6_3/mmc", "property": "Bader charges", "method": {"name": "r²SCAN, with Bader's analysis of the density", "program": "our DFT code", "known_error": "In our tests on over 100 crystals, our DFT code's and VASP's mean charges of an element differed by 0.01 e in the median, and by about 0.3 e at most, in perchlorates, where our DFT code's match a calculation with all the electrons."}, "notes": ["A Bader charge is not an oxidation state: in a salt it's usually smaller, and in an alloy it also counts how the atoms share the space.", "Our own script averages the atoms' charges, and gives any maximum of the density on a bond between two like atoms of a non-metal or metalloid to those atoms.", "Electrons between the atoms, as in an electride, count as an atom's unless the density has a maximum there."], "values": {"mean_charges_e": {"Mg": 1.56, "Cu": -2.26, "Al": -0.29}, "mean_basin_volumes_Å3": {"Mg": 6.5, "Cu": 26.4, "Al": 20.5}}, "structure": {"cell": {"a": 5.337, "c": 8.186}, "sites": [["Mg", "4f", "1/3", "2/3", 0.0634], ["Cu", "2a", 0, 0, 0], ["Al", "6h", 0.8326, 0.6652, 0.25]], "relaxed_in": "r²SCAN", "starting_structure": "a calculated one from the Alexandria database"}, "ground_state": {"method": "r²SCAN", "program": "our DFT code", "energy_above_hull_meV_per_atom": 15, "magnetic_order": "none"}, "run_times": {"this_property": ["Our DFT code, r²SCAN single point with Bader charges (12 atoms, 600 k-points): 42 s on 4 vCPUs (AMD EPYC)."]}}